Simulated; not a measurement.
{"formula": "SnSe", "space_group": "Pnma", "property": "quasiparticle band gap", "method": {"name": "G₀W₀ from r²SCAN, without phonons or spin–orbit coupling, but for the values that name the coupling", "program": "dft", "known_error": "In our tests on 16 semiconductors with heavy atoms, none an oxide, G₀W₀ from r²SCAN missed the measured band gap by 0.2 eV on average without spin–orbit coupling, and by 0.13 with it."}, "notes": ["For the gap with spin–orbit coupling, each band edge is moved as the coupling moves it in r²SCAN.", "The DFT code gives the quasiparticle levels, and our own scripts extrapolate them in plane waves and k-points and interpolate them onto a denser mesh of k-points.", "Coordinates of k are in the reciprocal axes of the conventional cell."], "structure": {"cell": {"a": 11.528, "b": 4.121, "c": 4.577}, "sites": [["Sn", "4c", 0.1179, 0.25, 0.1162], ["Se", "4c", 0.3536, 0.25, 0.0145]], "relaxed_in": "r²SCAN+rVV10", "starting_structure": "a calculated one from the Open Quantum Materials Database"}, "values": {"band_gap_eV": 1.19, "gap_type": "indirect", "valence_top_at": "near k = (0, 0, 0.33)", "conduction_bottom_at": "near k = (0, 0.33, 0)", "least_direct_gap_eV": 1.5, "least_direct_gap_at": "near k = (0, 0.32, 0)", "numerical_error_eV": 0.06, "quasiparticle_weight_at_valence_top": 0.77, "quasiparticle_weight_at_conduction_bottom": 0.79, "gap_between_the_same_states_in_r²SCAN_eV": 0.89, "gap_between_the_same_states_with_bare_exchange_eV": 4.7, "band_gap_with_spin_orbit_eV": 1.16, "least_direct_gap_with_spin_orbit_eV": 1.48}, "measured": ["Measured: band gap 0.99 eV (orthorhombic (GeS-type, Pnma), single crystal, 20 K, x-polarised optical absorption).", "Measured: band gap 0.9 eV (Pnma, indirect).", "Measured: band gap 0.9 eV (orthorhombic GeS type).", "Measured: smallest direct gap 1.3 eV.", "Measured: smallest direct gap 1.05 eV (orthorhombic layered Pmcn, 300 K, polarised white-light reflection/transmission).", "Measured: smallest direct gap 1.07 eV (orthorhombic (GeS-type, Pnma), single crystal, 20 K, photoreflectance)."], "ground_state": {"method": "r²SCAN+rVV10", "program": "dft", "energy_above_hull_meV_per_atom": 0, "band_gap_eV": 0.87, "band_gap_with_spin_orbit_eV": 0.84, "magnetic_order": "none"}, "notes_on_the_results": {"notes": ["G₀W₀ starts from r²SCAN without rVV10, whose gap on this structure is 0.89 eV.", "On 240 k-points, with the screening and the empty bands cut off at 100 eV, G₀W₀'s gap is an unconverged 1.04 eV. Extrapolating the mesh, from 30 and 240 points, changes that by 0.00 eV. Extrapolating the basis, by runs with harder PAW files and cutoffs of up to 260 eV on a coarser mesh, and by a remainder that is fitted to higher cutoffs in small cells, changes it by +0.14 eV. An edge lies between the mesh's points, where the correction is interpolated. The numerical error is about ±0.06 eV, mostly from the basis.", "The remaining notes are on the crystal's structure and ground state.", "The crystal's relaxation began in space group Pmc2_1 with 8 atoms in the primitive cell, and ended within 0.03 Å of the higher symmetry of space group Pnma."]}, "run_times": {"this_property": ["G₀W₀@r²SCAN quasiparticle energies with their ground state, 4 runs (8 atoms): from 17 s (4 k-points, 554 bands, 100 eV screening cutoff) to 1.7 min (30 k-points, 554 bands, 100 eV screening cutoff) on 4 vCPUs (Intel Xeon), summing to 3.4 min.", "G₀W₀@r²SCAN quasiparticle energies with their ground state (8 atoms, 4 k-points, 2,146 bands, 260 eV screening cutoff): 21 s on 16 vCPUs (AMD EPYC).", "r²SCAN+rVV10 single point with band energies, 2 runs (8 atoms, 48 k-points): 9 s (bands at 3 k-points) and 11 s (bands at 27 k-points) on 4 vCPUs (Intel Xeon).", "G₀W₀@r²SCAN quasiparticle energies with their ground state (8 atoms, 240 k-points, 554 bands, 100 eV screening cutoff): 5.5 min on 16 vCPUs (Intel Xeon).", "r²SCAN+rVV10 single point with band energies (8 atoms, 48 k-points, bands at 48 k-points): 15 s on 4 vCPUs (Intel Xeon).", "r²SCAN single point, 2 runs (8 atoms): 8 s (48 k-points) and 13 s (192 k-points) on 4 vCPUs (AMD EPYC).", "r²SCAN single point with band energies, 3 runs (8 atoms, 48 k-points): from 11 s (bands at 27 k-points) to 17 s (bands at 50 k-points) on 4 vCPUs (AMD EPYC), summing to 45 s.", "r²SCAN+SOC single point with band energies (8 atoms, 48 k-points, with a search for the band edges over many further k-points): 11 s on 16 vCPUs (Intel Xeon).", "r²SCAN single point with band energies (8 atoms, 48 k-points, bands at 3 k-points): 10 s on 4 vCPUs (Intel Xeon).", "Together these used 2.0 vCPU-hours."]}}